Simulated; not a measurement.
{"material": "amorphous SiO₂/largely crystalline HfO₂ with an oxide layer of 75% Zr and 25% Pb", "family": "dipole layers between amorphous silica and largely crystalline hafnia", "design": {"dopant": "Zr", "codopant": "Pb", "share": 25}, "added_cations_1e14_per_cm2": {"Pb": 1.81, "Zr": 5.44}, "method": "Learned potentials made this structure. NEP89 quenched the two films, and PET-MAD relaxed them, and then, with every mass set to 25 u, melted the middle of the stack at 5000 K, held it at 3200 K for 4.5 ps, cooled it to 1400 K in 9 ps and then to 100 K, and relaxed it. r²SCAN at 500 eV (PAW, Γ point, dipole correction) then relaxed it for up to 12 steps, towards 0.12 eV/Å. Atoms tagged 0 stayed where the potentials put them, and those tagged 2 moved as one body. The undoped stacks' and crystalline oxides' values were calculated beforehand in the DFT code, with the same PAW files. A threshold shift is the vacuum step of a blank, which is the same stack with a layer of HfO₂, less this stack's.", "check_against_measurements": "This method missed its check: for six elements, differences between mean shifts were 0.32 V off, where 0.25 was allowed and predicting no change gives 0.44. That supports a large change's direction, and not its size. The other quantities are unchecked. No measured shift was compared for Pb. No measured shift was compared for Zr.", "limits": "There is no silicon channel, gate metal or fixed charge, and the layer was put at the interface by hand. The potentials have no explicit long-range electrostatics. PET-MAD's energies favour large dipoles more than r²SCAN's do, so it probably exaggerates differences between layers. The slab's free faces can set its gap. The melt's height is fixed by an assumed volume for each oxide, which the added thickness mostly repeats.", "note": "This is one small glass. Its step scatters from glass to glass by 0.6 to 1.2 V, depending on the layer, so only the mean of many is a prediction. A state's shares are as the DFT code divides it among the atoms, and another division would give other shares.", "zero_of_the_shifts": "The blank only adds HfO₂ to HfO₂, which should shift nothing, yet its vacuum step lies 0.26 ± 0.05 V from that of the stack with no layer, for an unknown cause. So the zero of these shifts is unsure by about that much, and those from the blank were mostly more negative than the measured ones. This layer's mean shift is negative from the blank and positive from the stack with no layer, so the calculation doesn't show which way it moves a threshold.", "threshold_shift_of_all_cells_V": {"mean": -0.246, "standard_error": 0.059, "cells": 128, "mean_from_the_stack_with_no_layer": 0.019}, "r2SCAN": {"vacuum_step_hafnia_less_silica_eV": 0.396, "slab_gap_eV": 3.003, "highest_filled_state_shares": {"O": 0.96, "Si": 0.0, "Hf": 0.04, "Zr": 0.0, "Pb": 0.0}, "lowest_empty_state_shares": {"O": 0.57, "Si": 0.43, "Hf": 0.0, "Zr": 0.0, "Pb": 0.0}, "threshold_shift_V": -1.748, "largest_force_left_eV_per_angstrom": 0.038, "dopants": {"Pb": {"effective_coordination_number": 3.34, "oxygen_bond_angstrom": 2.361, "share_of_its_oxygens_on_Si": 0.75, "share_of_its_oxygens_on_Hf": 0.12}, "Zr": {"effective_coordination_number": 5.39, "oxygen_bond_angstrom": 2.095, "share_of_its_oxygens_on_Si": 0.15, "share_of_its_oxygens_on_Hf": 0.78}}, "Si_O_Si_bridges": 44, "oxygens_on_one_Si": 8, "O_O_bonds": 0}, "structure_from_the_learned_potentials": {"cell_angstrom": [10.5, 10.5, 29.0], "elements": "O O O O Si O O Si O Si O Si O O O O O Si Si O O Si Si Si O Si O O O Si O O O Si Si O O O Si O Si O O Si O Si O O Si O O O O O Si O O O O O O Si O Si Si O O O Si O O Si O O Hf O O O O O Hf O Hf Hf O O O Hf Hf O Hf Hf O O Hf Hf O O O O O O O O O Hf O O Hf Hf O O O O O O O Hf O O O Hf Hf Hf O Hf Hf O O O Hf O O O Hf O O O Hf O Hf O Hf O O Zr O Pb O Zr O O O Zr Zr O O O Zr Zr O O Pb O O O", "tags": "1110101011001110101010100111111101010000011100000000000110011100111100011122121222121121222221111111221212212122121121211121112222122112211121221111111111111111111111", "positions_angstrom": [[2.513, 8.997, 13.917], [7.753, 8.385, 9.57], [9.833, 2.306, 11.952], [5.884, 2.443, 5.469], [0.897, 2.09, 11.479], [0.564, 1.267, 5.384], [7.117, 1.643, 11.984], [8.22, 1.629, 8.269], [8.913, 6.065, 9.219], [4.557, 6.136, 11.671], [4.979, 0.571, 7.235], [3.121, 4.092, 7.652], [6.603, 9.585, 11.643], [1.119, 8.196, 11.789], [1.167, 6.601, 13.771], [8.508, 2.124, 5.23], [9.257, 9.534, 11.468], [9.2, 8.319, 5.846], [1.709, 9.045, 8.688], [8.0, 7.351, 5.24], [5.567, 0.752, 9.923], [5.835, 0.018, 8.488], [7.879, 8.733, 11.13], [1.862, 1.843, 8.746], [3.276, 1.653, 5.6], [4.442, 7.842, 8.999], [8.463, 1.941, 9.791], [3.103, 4.89, 9.065], [7.926, 4.048, 11.381], [2.078, 7.692, 13.029], [5.887, 5.96, 12.615], [0.522, 9.428, 9.618], [7.012, 6.582, 7.517], [7.334, 6.586, 13.241], [3.934, 6.487, 6.139], [3.077, 8.724, 9.405], [9.583, 1.3, 7.466], [5.411, 6.386, 5.445], [4.66, 1.943, 6.419], [0.157, 7.94, 5.197], [6.974, 6.236, 5.916], [1.082, 0.291, 11.953], [3.14, 2.347, 9.742], [8.352, 2.531, 11.29], [1.915, 0.639, 7.655], [9.534, 1.0, 5.863], [1.792, 3.168, 7.784], [2.84, 7.321, 5.28], [8.152, 7.243, 8.478], [7.395, 0.229, 8.081], [2.162, 9.77, 5.394], [4.149, 7.168, 7.581], [7.429, 4.682, 5.598], [3.195, 5.057, 6.364], [1.643, 8.293, 5.777], [4.696, 0.886, 12.508], [4.858, 6.898, 10.238], [9.048, 9.944, 5.595], [7.467, 2.858, 7.511], [7.961, 7.326, 11.915], [3.974, 4.592, 11.404], [5.932, 0.566, 11.516], [4.41, 3.12, 7.508], [1.981, 0.748, 6.009], [2.878, 3.893, 10.371], [0.756, 1.549, 9.851], [5.502, 8.97, 8.652], [1.346, 3.771, 10.876], [7.337, 3.072, 5.903], [9.196, 7.953, 7.449], [1.437, 8.235, 7.374], [0.357, 9.523, 11.28], [7.335, 7.877, 20.168], [8.869, 0.784, 18.87], [2.106, 0.464, 23.375], [0.354, 6.863, 23.799], [4.028, 2.821, 20.151], [2.11, 9.711, 21.791], [6.253, 9.998, 19.381], [5.607, 9.718, 21.787], [9.105, 0.465, 23.373], [5.607, 7.191, 21.988], [7.392, 10.274, 17.791], [5.606, 0.468, 23.371], [9.124, 8.932, 17.951], [8.161, 3.464, 17.692], [5.606, 1.941, 21.981], [9.065, 2.647, 19.368], [7.357, 8.305, 22.271], [7.357, 4.422, 23.744], [5.606, 5.717, 23.376], [0.358, 3.05, 22.273], [3.858, 4.422, 23.748], [4.019, 8.989, 17.891], [7.722, 7.12, 16.258], [10.45, 0.075, 17.49], [3.37, 2.539, 14.81], [5.022, 6.159, 18.383], [2.034, 2.301, 12.645], [0.417, 2.887, 20.148], [0.356, 4.42, 23.744], [9.107, 7.186, 21.978], [9.661, 6.755, 16.071], [7.36, 6.865, 23.798], [4.645, 3.97, 17.041], [7.357, 3.055, 22.27], [2.106, 7.183, 21.985], [0.535, 8.076, 20.1], [3.855, 8.303, 22.275], [9.124, 7.407, 19.421], [7.357, 9.672, 23.746], [0.355, 9.67, 23.742], [7.207, 2.695, 20.124], [2.106, 1.933, 21.983], [2.739, 2.061, 17.374], [3.902, 8.212, 20.233], [3.854, 6.863, 23.803], [5.528, 8.016, 19.068], [9.108, 1.936, 21.983], [6.56, 8.555, 17.18], [2.247, 4.338, 18.821], [1.482, 5.793, 19.967], [3.856, 3.054, 22.273], [3.193, 5.519, 17.287], [5.964, 1.43, 17.865], [2.253, 2.192, 19.368], [2.106, 5.714, 23.376], [5.606, 4.469, 21.789], [3.856, 1.613, 23.799], [3.858, 9.672, 23.748], [1.412, 2.721, 15.918], [7.355, 1.615, 23.796], [9.104, 9.714, 21.788], [3.553, 0.465, 19.64], [5.398, 1.243, 19.926], [9.107, 4.463, 21.787], [0.356, 1.612, 23.802], [10.126, 5.656, 19.471], [10.418, 5.521, 14.833], [1.085, 0.391, 19.105], [9.106, 5.716, 23.37], [1.601, 4.776, 16.005], [0.357, 8.3, 22.27], [2.109, 4.462, 21.792], [10.486, 2.18, 17.31], [4.622, 1.943, 16.356], [4.064, 0.13, 15.444], [5.471, 3.167, 13.307], [7.774, 6.313, 18.21], [6.425, 4.754, 17.807], [10.007, 3.463, 15.011], [7.039, 7.624, 14.421], [1.48, 9.252, 17.172], [2.705, 0.73, 13.736], [8.457, 2.534, 15.942], [1.232, 0.871, 15.119], [6.834, 5.348, 16.03], [3.501, 6.951, 15.927], [3.156, 8.865, 16.098], [2.363, 9.194, 19.258], [8.615, 0.571, 16.247], [8.566, 5.617, 13.721], [9.667, 5.465, 11.143], [6.504, 2.434, 15.308], [3.414, 6.996, 12.406], [2.305, 6.888, 18.542]]}, "structure_after_r2SCAN": {"cell_angstrom": [10.5, 10.5, 29.0], "elements": "O O O O Si O O Si O Si O Si O O O O O Si Si O O Si Si Si O Si O O O Si O O O Si Si O O O Si O Si O O Si O Si O O Si O O O O O Si O O O O O O Si O Si Si O O O Si O O Si O O Hf O O O O O Hf O Hf Hf O O O Hf Hf O Hf Hf O O Hf Hf O O O O O O O O O Hf O O Hf Hf O O O O O O O Hf O O O Hf Hf Hf O Hf Hf O O O Hf O O O Hf O O O Hf O Hf O Hf O O Zr O Pb O Zr O O O Zr Zr O O O Zr Zr O O Pb O O O", "tags": "1110101011001110101010100111111101010000011100000000000110011100111100011122121222121121222221111111221212212122121121211121112222122112211121221111111111111111111111", "positions_angstrom": [[2.15, 8.764, 13.881], [7.686, 8.35, 9.565], [9.802, 2.287, 11.929], [5.884, 2.443, 5.469], [0.84, 2.076, 11.396], [0.564, 1.267, 5.384], [7.094, 1.605, 11.982], [8.22, 1.629, 8.269], [8.936, 6.074, 9.2], [4.379, 6.106, 11.672], [4.979, 0.571, 7.235], [3.121, 4.092, 7.652], [6.49, 9.546, 11.62], [0.872, 8.018, 11.714], [0.809, 6.375, 13.719], [8.508, 2.124, 5.23], [9.128, 9.497, 11.456], [9.2, 8.319, 5.846], [1.65, 9.065, 8.687], [8.0, 7.351, 5.24], [5.56, 0.767, 9.912], [5.835, 0.018, 8.488], [7.761, 8.683, 11.135], [1.862, 1.843, 8.746], [3.276, 1.653, 5.6], [4.38, 7.864, 9.007], [8.467, 1.885, 9.791], [3.078, 4.876, 9.064], [7.885, 4.018, 11.25], [1.749, 7.458, 12.994], [5.686, 5.99, 12.624], [0.42, 9.37, 9.585], [7.012, 6.582, 7.517], [7.15, 6.533, 13.23], [3.934, 6.487, 6.139], [3.023, 8.763, 9.394], [9.583, 1.3, 7.466], [5.411, 6.386, 5.445], [4.66, 1.943, 6.419], [0.157, 7.94, 5.197], [6.974, 6.236, 5.916], [0.986, 0.159, 11.894], [3.125, 2.33, 9.724], [8.298, 2.501, 11.28], [1.915, 0.639, 7.655], [9.534, 1.0, 5.863], [1.792, 3.168, 7.784], [2.84, 7.321, 5.28], [8.152, 7.243, 8.478], [7.395, 0.229, 8.081], [2.162, 9.77, 5.394], [4.149, 7.168, 7.581], [7.429, 4.682, 5.598], [3.195, 5.057, 6.364], [1.643, 8.293, 5.777], [4.638, 0.829, 12.504], [4.71, 6.92, 10.27], [9.048, 9.944, 5.595], [7.467, 2.858, 7.511], [7.814, 7.276, 11.918], [3.894, 4.54, 11.389], [5.893, 0.564, 11.522], [4.41, 3.12, 7.508], [1.981, 0.748, 6.009], [2.817, 3.862, 10.355], [0.735, 1.497, 9.806], [5.456, 8.98, 8.659], [1.261, 3.75, 10.794], [7.337, 3.072, 5.903], [9.196, 7.953, 7.449], [1.437, 8.235, 7.374], [0.217, 9.417, 11.248], [6.626, 7.434, 20.153], [8.206, 0.461, 18.861], [1.385, 0.035, 23.367], [-0.367, 6.433, 23.791], [3.311, 2.418, 20.15], [1.389, 9.281, 21.783], [5.622, 9.629, 19.409], [4.886, 9.289, 21.78], [8.384, 0.036, 23.365], [4.886, 6.762, 21.98], [6.69, 9.956, 17.787], [4.885, 0.038, 23.364], [8.414, 8.496, 17.921], [7.6, 3.114, 17.702], [4.885, 1.512, 21.974], [8.319, 2.306, 19.464], [6.636, 7.875, 22.263], [6.636, 3.993, 23.736], [4.885, 5.288, 23.368], [-0.363, 2.621, 22.265], [3.137, 3.992, 23.74], [3.363, 8.659, 17.895], [7.351, 6.979, 16.32], [9.745, -0.354, 17.563], [3.033, 2.302, 14.741], [4.469, 5.829, 18.296], [2.095, 2.167, 12.417], [-0.274, 2.471, 20.111], [-0.364, 3.991, 23.736], [8.386, 6.757, 21.97], [9.28, 6.439, 16.105], [6.639, 6.435, 23.79], [4.068, 3.682, 16.988], [6.636, 2.625, 22.262], [1.386, 6.754, 21.977], [-0.155, 7.696, 20.079], [3.134, 7.873, 22.267], [8.453, 6.979, 19.485], [6.636, 9.243, 23.738], [-0.366, 9.24, 23.734], [6.469, 2.27, 20.154], [1.386, 1.504, 21.976], [2.151, 1.71, 17.322], [3.208, 7.802, 20.22], [3.133, 6.434, 23.795], [4.849, 7.674, 19.066], [8.387, 1.507, 21.976], [5.912, 8.225, 17.173], [1.603, 3.974, 18.779], [0.844, 5.397, 19.953], [3.135, 2.624, 22.265], [2.619, 5.217, 17.284], [5.307, 1.059, 17.908], [1.576, 1.804, 19.324], [1.385, 5.284, 23.369], [4.885, 4.04, 21.782], [3.135, 1.184, 23.791], [3.137, 9.242, 23.74], [0.884, 2.386, 15.83], [6.634, 1.186, 23.789], [8.383, 9.284, 21.78], [2.861, 0.075, 19.62], [4.703, 0.849, 19.947], [8.386, 4.034, 21.779], [-0.365, 1.182, 23.794], [9.479, 5.236, 19.538], [10.029, 5.28, 14.815], [0.404, -0.0, 19.122], [8.385, 5.287, 23.363], [1.167, 4.423, 15.922], [-0.364, 7.87, 22.262], [1.388, 4.033, 21.784], [9.933, 1.661, 17.08], [4.076, 1.654, 16.383], [3.571, -0.14, 15.434], [4.96, 3.042, 13.469], [7.273, 5.945, 18.142], [5.902, 4.496, 17.547], [9.492, 3.225, 15.025], [6.932, 7.566, 14.432], [0.838, 8.978, 17.078], [2.454, 0.517, 13.611], [8.015, 2.167, 15.963], [0.849, 0.775, 14.693], [6.321, 5.282, 15.868], [2.868, 6.683, 15.939], [2.569, 8.601, 16.072], [1.698, 8.809, 19.242], [7.969, 0.171, 16.253], [8.306, 5.466, 13.642], [9.59, 5.429, 11.146], [6.019, 2.232, 15.444], [3.123, 6.822, 12.378], [1.655, 6.532, 18.539]]}, "run_times": ["melt and quench of 2 cells with the learned potential PET-MAD, 64 runs (166 atoms): 2,293 to 5,320 s each on 4 vCPUs (AMD EPYC, Intel Xeon).", "r²SCAN relaxation, 128 runs (166 atoms): 128 to 1,080 s each on 16 vCPUs (AMD EPYC, Intel Xeon).", "HSE06 single point, 4 runs (166 atoms): 468 to 737 s each on 16 vCPUs (AMD EPYC, Intel Xeon)."]}